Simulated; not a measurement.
{"formula": "MgNb4VO12", "space_group": "P1", "property": "effective masses", "method": {"name": "r²SCAN+U without spin–orbit coupling or phonons, as the bare bands' conductivity masses, averaged over each edge's carriers at 300 K", "program": "The DFT code and BoltzTraP2 26.3.1"}, "notes": ["A carrier's mass is the harmonic mean over directions.", "The distance to the next band is the least at one k-point, among the states within 0.1 eV of the edge.", "The moments are held in their order, which a real crystal may have lost at 300 K. Another order, even of nearly the same energy, can halve or double a heavy mass.", "Values are capped at 50 mₑ. A heavier mass is only rough, and the interpolation's noise can make it far too light.", "The calculated cell is nearly 4 copies of a smaller one. That folds the bands, so the next band can be the same one, brought from another wavevector.", "These masses can depend strongly on the U, and with the same U two codes differed by a quarter in one of our tests. Real carriers in such a crystal may hop as small polarons, which are left out.", "The remaining notes are on the crystal's structure and ground state.", "In our tests on oxides, the gap in r²SCAN with a U missed measured ones by 0.5 eV on average, and was about as often too wide as too narrow.", "r²SCAN+U can choose the wrong magnetic order, or give one to a crystal that really has none."], "caution": "Some of these results are doubtful; see the notes after them.", "values": {"electron_mass_mₑ": 2.6, "electron_masses_by_direction_mₑ": {"at 10° from [1−10]": 1.6, "at 12° from the normal to the ab plane": 2.7, "at 7° from [110]": 6.3}, "electron_density_of_states_mass_mₑ": 3.7, "effective_density_of_conduction_states_at_300_K_per_cm3": 1.8e+20, "distance_to_the_next_conduction_band_of_its_spin_eV": 0.04, "hole_mass_mₑ": 35, "hole_masses_by_direction_mₑ": {"at 6° from c": 15, "at 13° from [110]": "over 50", "at 14° from [1−10]": "over 50"}, "hole_density_of_states_mass_mₑ": 18, "effective_density_of_valence_states_at_300_K_per_cm3": 1.9e+21, "distance_to_the_next_valence_band_of_its_spin_eV": 0.02}, "structure": {"cell": {"a": 5.194, "b": 5.596, "c": 7.556, "alpha": 94.47, "beta": 90.79, "gamma": 89.82}, "sites": [["Mg", "1a", -0.005, -0.011, 0.0053], ["Nb", "1a", 0.0103, 0.5764, 0.2075], ["Nb", "1a", -0.0251, 0.579, 0.7003], ["Nb", "1a", 0.4682, 0.1145, 0.7328], ["Nb", "1a", 0.5111, 0.1215, 0.2251], ["V", "1a", 0.4977, 0.7289, 0.4117], ["O", "1a", 0.1362, 0.5939, 0.4658], ["O", "1a", 0.1709, 0.2676, 0.1471], ["O", "1a", 0.1925, 0.9117, 0.7869], ["O", "1a", 0.2881, 0.8021, 0.1793], ["O", "1a", 0.3004, 0.3995, 0.7739], ["O", "1a", 0.4033, 0.0866, 0.4721], ["O", "1a", 0.6336, 0.1037, 0.9782], ["O", "1a", 0.6764, 0.4243, 0.2892], ["O", "1a", 0.6931, 0.786, 0.6509], ["O", "1a", 0.7896, 0.8929, 0.2644], ["O", "1a", 0.8012, 0.2966, 0.6753], ["O", "1a", 0.9099, 0.6243, 0.9702]], "relaxed_in": "r²SCAN+U (U = 1 eV on V)", "starting_structure": "a calculated one from the Materials Project"}, "ground_state": {"method": "r²SCAN+U", "program": "dft", "energy_above_hull_meV_per_atom": 98, "magnetic_order": "antiferromagnetic"}, "notes_on_the_results": {"notes": ["Holes: 14.9 mₑ at 6° from c, 87 at 13° from [110] and 150 at 14° from [1−10], with a harmonic mean of 35.2. Their density-of-states mass, with all bands and valleys, is 18.0 mₑ. At the edge's own wavevector, the next band of its spin lies 0.10 eV lower. Among the states within 0.1 eV of the edge, that vertical distance falls to about 0.02 eV.", "The gap of these bands, 0.78 eV, is well under HSE06's, 1.36, but HSE06 can overstate the gaps of such compounds, so either may be the nearer.", "The remaining notes are on the crystal's structure and ground state.", "Another structure of this formula, one from the Materials Project in space group P1 too but with its atoms arranged differently, lies 33 meV per atom below the crystal."], "on_the_method": {"known_error": "We have no test on magnets or on bands as narrow as its holes', whose masses depend strongly on the functional and the U, and whose real carriers often hop as small polarons."}}, "run_times": {"this_property": ["r²SCAN+U single point with band energies, 6 runs (36 atoms, 96 k-points, spin-polarised): from 1.9 min (bands at 1 k-point) to 13 min (bands at 320 k-points) on 16 vCPUs, summing to 38 min.", "BoltzTraP2, band interpolation and Boltzmann transport (36 atoms, 16 bands, 595 irreducible k-points): 8 s on 4 vCPUs (AMD EPYC).", "Together these used 10 vCPU-hours."]}}